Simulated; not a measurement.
{"formula": "CsNa2TlI4", "space_group": "P2/m", "property": "band gap", "method": {"name": "HSE06, without phonons or spin–orbit coupling, but for the values that name the coupling", "program": "dft", "known_error": "In our tests on ten halides of Tl or Pb, HSE06 without spin–orbit coupling missed the measured gap by 0.3 eV on average, either way."}, "notes": ["The change that spin–orbit coupling makes to the gap is from HSE06 made self-consistent with it.", "In our tests on five halides of Tl or Pb, HSE06's gap with the coupling was 0.4 to 1.0 eV narrower than the measured one.", "Coordinates of k are in the reciprocal axes of the conventional cell."], "structure": {"cell": {"a": 8.245, "b": 4.739, "c": 8.672, "beta": 108.26}, "sites": [["Cs", "1a", 0, 0, 0], ["Na", "1f", 0, 0.5, 0.5], ["Na", "1g", 0.5, 0, 0.5], ["Tl", "1e", 0.5, 0.5, 0], ["I", "2m", 0.2513, 0, 0.7173], ["I", "2n", 0.2758, 0.5, 0.2922]], "relaxed_in": "r²SCAN+rVV10", "starting_structure": "a calculated one from the Alexandria database"}, "values": {"band_gap_eV": 3.8, "gap_type": "indirect", "valence_top_at": "zone-boundary point k = (0, 0, 0.5)", "conduction_bottom_at": "zone-boundary point k = (0.5, 0, 0)", "least_direct_gap_eV": 4.06, "least_direct_gap_at": "zone-boundary point k = (0, 0, 0.5)", "band_gap_with_spin_orbit_eV": 3.45, "least_direct_gap_with_spin_orbit_eV": 3.62}, "ground_state": {"method": "r²SCAN+rVV10", "program": "dft", "energy_above_hull_meV_per_atom": 44, "band_gap_eV": 3.37, "band_gap_with_spin_orbit_eV": 3.01, "magnetic_order": "none"}, "run_times": {"this_property": ["HSE06 single point with band energies, 2 runs (8 atoms, bands at 3 k-points): 10 s (12 k-points) and 14 s (16 k-points) on 16 vCPUs (Intel Xeon).", "HSE06+SOC single point with band energies (8 atoms, 12 k-points, bands at 3 k-points): 51 s on 16 vCPUs (Intel Xeon).", "Together these used 20 vCPU-minutes."]}}